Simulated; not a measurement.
{"material": "Cu₃Au(111) on Zr-ended CaZrO₃(010) (orthorhombic perovskite structure)", "family": "metal films on oxides and halides", "design": {"metal": "Cu3Au(111)", "substrate": "CaZrO3(010):Zr"}, "interface": "Cu₃Au(111) on Zr-ended CaZrO₃(010) (orthorhombic perovskite structure)", "metal_structure": "L1₂", "model": "A clean film on a clean face, at 0 K. It is strained to a common cell with at least six of its atoms to a layer, and never to a smaller one or a multiple of that, even where the two lattices match, so it usually meets the face at many different sites. The work of adhesion is the work to part them, or twice the metal's surface energy if that is less. The contact angle follows from it by the Young–Dupré equation.", "method": "r²SCAN+rVV10 with PAW at 450 eV, in the DFT code. The learned potential PET-MAD searched for the face's reconstruction and the film's placing, and DFT relaxed the lowest that it found, with the ceramic's lower half held and the film's outer layers rigid. There is no dipole correction. Each material's crystal and surface energy, and an insulator's band edges, were calculated once beforehand, and aren't among this design's timed runs.", "check_against_measurements": {"summary": "The work of adhesion was compared with published wetting, mostly read at second hand (Harding 1970, Ogino 1973, Li 1992, Gladkikh 2015, and others). Nearly all is of liquid drops, whose works were divided by 0.78, the median ratio of the liquids' measured tensions to the calculated surface energies. On 46 pairs, changes were 0.73 J/m² off, against 0.84 for predicting none, but changes of substrate alone were no better than predicting none, and Fe, Co and Ni on silica came out about 1 J/m² too low. So the least change is supported only for a change of metal. A single contact angle, fitted to all pairs, does better, at 0.60. Pairs that reacted in the laboratory were left out, though some are allowed here, such as Ti on MgO. The angle was not scored, and the height and the barrier are unchecked. Three pairs that were found later, on Y₂O₃ and BaTiO₃, were missed by 0.4 to 0.6 J/m², and leave those figures nearly as they are. Only 16 of the listed crystals were compared, so the rest are unchecked, as are films of Sb, Bi and compounds.", "properties": {"work of adhesion": {"bar": "missed, with an error in a change of 0.73 J/m² where at most 0.45 was allowed, and 73% of signs right where 80% were needed", "least_change_taken_as_resolved": "0.8 J/m²"}}, "failed": {"a work of adhesion's change between two substrates": "an error in a change of 0.68 J/m², against a bar of 0.45 and 0.60 for predicting no change"}}, "warnings": ["This face's ending names its highest atoms, or an ionic crystal's highest cation, which needn't make up its whole outer plane.", "The film is perfectly ordered, and none of its elements is let gather at a face. Its contact angle is only formal."], "work_of_adhesion_J_per_m2": 1.13, "work_to_part_J_per_m2": 1.13, "work_to_part_before_sides_relax_J_per_m2": 1.45, "work_to_part_by_PET_MAD_J_per_m2": 0.76, "given_back_as_sides_relax_J_per_m2": {"film": 0.13, "ceramic": 0.19}, "contact_angle_degrees": 108, "metal_surface_energy_J_per_m2": 1.63, "ceramic_surface_energy_mean_of_both_faces_J_per_m2": 1.48, "first_layer_above_highest_ceramic_atom_angstrom": 2.15, "first_layer_to_nearest_ceramic_atom": {"Au–Ca": {"least_angstrom": 4.8, "mean_angstrom": 4.85, "film_atoms": 4, "film_atoms_near_the_least": 4, "near_means_within_angstrom": 0.35}, "Au–O": {"least_angstrom": 2.64, "mean_angstrom": 2.87, "film_atoms": 4, "film_atoms_near_the_least": 2, "near_means_within_angstrom": 0.35}, "Au–Zr": {"least_angstrom": 3.06, "mean_angstrom": 3.18, "film_atoms": 4, "film_atoms_near_the_least": 4, "near_means_within_angstrom": 0.35}, "Cu–Ca": {"least_angstrom": 4.27, "mean_angstrom": 4.84, "film_atoms": 12, "film_atoms_near_the_least": 2, "near_means_within_angstrom": 0.35}, "Cu–O": {"least_angstrom": 2.0, "mean_angstrom": 2.8, "film_atoms": 12, "film_atoms_near_the_least": 4, "near_means_within_angstrom": 0.35}, "Cu–Zr": {"least_angstrom": 2.92, "mean_angstrom": 3.14, "film_atoms": 12, "film_atoms_near_the_least": 10, "near_means_within_angstrom": 0.35}}, "in_the_top_angstrom_of_a_cell_of_the_bare_face": "4 O and 2 Zr", "area_angstrom2": 96.1, "film_principal_strains": [0.0589, -0.0515], "angle_as_laid_between_film_shortest_in_plane_bond_and_face_shortest_repeat_degrees": 0.0, "k_mesh": [5, 2, 1], "electron_barrier_with_HSE06_edges_eV": 2.48, "ceramic_HSE06_gap_on_its_mesh_eV": 5.66, "barrier_range_over_the_middle_atoms_eV": 0.11, "barrier_definition": "The bulk's HSE06 conduction edge, lined up on the electrostatic potential at the slab's middle atoms, less the slab's r²SCAN+rVV10 Fermi level. The range is the span of those atoms' line-ups. That span is between single sites of a thin, relaxed slab, and isn't the mean's error. In 173 test designs the innermost atoms alone moved the mean by at most about 0.25 eV.", "bulk_HSE06_and_r2SCAN_edges_seconds_on_16_CPUs": 69, "crystals": ["CaZrO₃ is indexed in Pnma, with a = 5.755 Å, b = 7.991 Å, c = 5.565 Å, as DFT relaxed it. It started from the Crystallography Open Database's entry 1532747, which PET-MAD relaxed first.", "Cu₃Au is indexed in Pm-3m, with a = 3.716 Å, as DFT relaxed it. It started from the Crystallography Open Database's entry 9013496, which PET-MAD relaxed first."], "structure_relaxed_by_PET_MAD": {"cell_angstrom": [[5.565, 0.0, 0.0], [0.0, 17.266, 0.0], [0.0, 0.0, 34.046]], "elements": ["Ca", "Ca", "Ca", "Ca", "Ca", "Ca", "O", "O", "O", "O", "O", "O", "O", "O", "O", "O", "O", "O", "Zr", "Zr", "Zr", "Zr", "Zr", "Zr", "O", "O", "O", "O", "O", "O", "Ca", "Ca", "Ca", "Ca", "Ca", "Ca", "O", "O", "O", "O", "O", "O", "O", "O", "O", "O", "O", "O", "Zr", "Zr", "Zr", "Zr", "Zr", "Zr", "O", "O", "O", "O", "O", "O", "Ca", "Ca", "Ca", "Ca", "Ca", "Ca", "O", "O", "O", "O", "O", "O", "O", "O", "O", "O", "O", "O", "Zr", "Zr", "Zr", "Zr", "Zr", "Zr", "O", "O", "O", "O", "O", "O", "Ca", "Ca", "Ca", "Ca", "Ca", "Ca", "O", "O", "O", "O", "O", "O", "O", "O", "O", "O", "O", "O", "Zr", "Zr", "Zr", "Zr", "Zr", "Zr", "O", "O", "O", "O", "O", "O", "Cu", "Cu", "Cu", "Cu", "Cu", "Cu", "Cu", "Cu", "Cu", "Cu", "Cu", "Cu", "Au", "Au", "Au", "Au", "Cu", "Cu", "Cu", "Cu", "Cu", "Cu", "Cu", "Cu", "Cu", "Cu", "Cu", "Cu", "Au", "Au", "Au", "Au", "Cu", "Cu", "Cu", "Cu", "Cu", "Cu", "Cu", "Cu", "Cu", "Cu", "Cu", "Cu", "Au", "Au", "Au", "Au", "Cu", "Cu", "Cu", "Cu", "Cu", "Cu", "Cu", "Cu", "Cu", "Cu", "Cu", "Cu", "Au", "Au", "Au", "Au"], "positions_angstrom": [[2.917, 0.357, 5.663], [2.917, 6.112, 5.663], [2.917, 11.867, 5.663], [5.43, 3.235, 5.663], [5.43, 8.99, 5.663], [5.43, 14.745, 5.663], [3.323, 2.582, 5.5], [3.323, 8.337, 5.5], [3.323, 14.093, 5.5], [5.023, 5.46, 5.5], [5.023, 11.215, 5.5], [5.023, 16.97, 5.5], [1.742, 4.65, 7.01], [1.742, 10.406, 7.01], [1.742, 16.161, 7.01], [1.04, 1.773, 7.01], [1.04, 7.528, 7.01], [1.04, 13.284, 7.01], [2.763, 2.894, 7.43], [2.763, 8.65, 7.43], [2.763, 14.405, 7.43], [0.019, 0.017, 7.43], [0.019, 5.772, 7.43], [0.019, 11.528, 7.43], [3.821, 1.076, 7.862], [3.821, 6.832, 7.862], [3.821, 12.587, 7.862], [4.525, 3.954, 7.862], [4.525, 9.709, 7.862], [4.525, 15.465, 7.862], [2.85, 5.451, 9.476], [2.85, 11.206, 9.476], [2.85, 16.962, 9.476], [5.496, 2.574, 9.476], [5.496, 8.329, 9.476], [5.496, 14.084, 9.476], [2.183, 3.121, 9.471], [2.183, 8.876, 9.471], [2.183, 14.632, 9.471], [0.599, 0.243, 9.471], [0.599, 5.999, 9.471], [0.599, 11.754, 9.471], [4.468, 4.028, 11.0], [4.468, 9.783, 11.0], [4.468, 15.539, 11.0], [3.879, 1.15, 11.0], [3.879, 6.906, 11.0], [3.879, 12.661, 11.0], [0.003, 17.264, 11.458], [0.003, 5.753, 11.458], [0.003, 11.509, 11.458], [2.779, 2.876, 11.458], [2.779, 8.631, 11.458], [2.779, 14.386, 11.458], [1.096, 1.729, 11.929], [1.096, 7.484, 11.929], [1.096, 13.24, 11.929], [1.687, 4.607, 11.929], [1.687, 10.362, 11.929], [1.687, 16.117, 11.929], [2.711, 0.295, 13.475], [2.694, 6.049, 13.494], [2.696, 11.806, 13.493], [0.081, 3.174, 13.49], [0.066, 8.928, 13.473], [0.08, 14.681, 13.493], [3.391, 2.63, 13.471], [3.377, 8.388, 13.475], [3.385, 14.139, 13.472], [4.955, 5.505, 13.471], [4.952, 11.263, 13.47], [4.965, 17.019, 13.474], [1.669, 4.584, 15.048], [1.65, 10.334, 15.004], [1.68, 16.093, 14.983], [1.122, 1.7, 15.001], [1.096, 7.457, 14.976], [1.102, 13.217, 15.049], [2.801, 2.872, 15.468], [2.764, 8.63, 15.466], [2.8, 14.405, 15.468], [5.572, -0.003, 15.465], [5.535, 5.773, 15.467], [5.533, 11.504, 15.47], [3.899, 1.136, 15.926], [3.835, 6.885, 15.914], [3.852, 12.642, 15.919], [4.481, 4.012, 15.923], [4.438, 9.767, 15.929], [4.5, 15.519, 15.914], [2.826, 5.462, 17.533], [2.837, 11.24, 17.529], [2.909, 17.02, 17.572], [5.487, 2.604, 17.532], [5.414, 8.391, 17.583], [5.501, 14.098, 17.536], [2.214, 3.019, 17.493], [2.134, 8.87, 17.506], [2.208, 14.688, 17.479], [0.627, 0.235, 17.505], [0.556, 6.054, 17.477], [0.547, 11.652, 17.497], [4.383, 4.16, 18.92], [4.27, 9.94, 18.965], [4.44, 15.662, 18.958], [4.041, 1.299, 18.959], [3.879, 7.026, 18.96], [3.94, 12.798, 18.914], [0.068, 17.232, 19.448], [0.015, 5.725, 19.421], [-0.032, 11.512, 19.462], [2.783, 2.874, 19.462], [2.684, 8.596, 19.451], [2.745, 14.364, 19.428], [1.132, 1.762, 19.904], [0.894, 7.618, 19.818], [1.05, 13.309, 19.604], [1.71, 4.673, 19.602], [1.605, 10.387, 19.918], [1.856, 16.249, 19.827], [8.23, 7.842, 22.258], [5.31, 20.843, 22.144], [8.112, 16.47, 21.779], [5.341, 12.177, 22.285], [6.954, 10.123, 21.91], [4.125, 22.99, 22.165], [6.829, 18.762, 21.903], [4.085, 14.34, 22.18], [5.676, 7.844, 21.755], [8.432, 20.821, 22.284], [5.533, 16.473, 22.245], [8.456, 12.203, 22.149], [4.14, 9.929, 22.036], [6.914, 22.867, 22.164], [4.078, 18.571, 22.034], [6.846, 14.229, 22.146], [5.625, 9.344, 24.092], [8.302, 22.347, 24.315], [5.512, 18.006, 24.222], [8.284, 13.683, 24.272], [4.106, 11.447, 24.326], [6.885, 7.178, 24.278], [4.093, 20.077, 24.326], [6.88, 15.811, 24.266], [8.259, 9.374, 24.227], [5.472, 22.311, 24.274], [8.144, 17.978, 24.091], [5.469, 13.714, 24.315], [6.908, 11.536, 24.232], [4.174, 7.268, 24.252], [6.86, 20.17, 24.229], [4.028, 15.902, 24.25], [8.272, 10.93, 26.4], [5.489, 23.88, 26.4], [8.272, 19.563, 26.4], [5.489, 15.247, 26.4], [4.098, 8.772, 26.4], [6.881, 21.721, 26.4], [4.098, 17.405, 26.4], [6.881, 13.088, 26.4], [5.49, 10.93, 26.4], [8.272, 23.88, 26.4], [5.49, 19.563, 26.4], [8.272, 15.247, 26.4], [6.881, 8.772, 26.4], [4.098, 21.721, 26.4], [6.881, 17.405, 26.4], [4.098, 13.088, 26.4], [8.272, 8.052, 28.546], [5.489, 21.002, 28.546], [8.272, 16.686, 28.546], [5.489, 12.369, 28.546], [6.881, 10.211, 28.546], [4.098, 23.16, 28.546], [6.881, 18.844, 28.546], [4.098, 14.527, 28.546], [5.489, 8.052, 28.546], [8.272, 21.002, 28.546], [5.489, 16.686, 28.546], [8.272, 12.369, 28.546], [4.098, 10.211, 28.546], [6.881, 23.16, 28.546], [4.098, 18.844, 28.546], [6.881, 14.527, 28.546]]}, "structure_relaxed_by_DFT": {"cell_angstrom": [[5.565, 0.0, 0.0], [0.0, 17.266, 0.0], [0.0, 0.0, 34.046]], "elements": ["Ca", "Ca", "Ca", "Ca", "Ca", "Ca", "O", "O", "O", "O", "O", "O", "O", "O", "O", "O", "O", "O", "Zr", "Zr", "Zr", "Zr", "Zr", "Zr", "O", "O", "O", "O", "O", "O", "Ca", "Ca", "Ca", "Ca", "Ca", "Ca", "O", "O", "O", "O", "O", "O", "O", "O", "O", "O", "O", "O", "Zr", "Zr", "Zr", "Zr", "Zr", "Zr", "O", "O", "O", "O", "O", "O", "Ca", "Ca", "Ca", "Ca", "Ca", "Ca", "O", "O", "O", "O", "O", "O", "O", "O", "O", "O", "O", "O", "Zr", "Zr", "Zr", "Zr", "Zr", "Zr", "O", "O", "O", "O", "O", "O", "Ca", "Ca", "Ca", "Ca", "Ca", "Ca", "O", "O", "O", "O", "O", "O", "O", "O", "O", "O", "O", "O", "Zr", "Zr", "Zr", "Zr", "Zr", "Zr", "O", "O", "O", "O", "O", "O", "Cu", "Cu", "Cu", "Cu", "Cu", "Cu", "Cu", "Cu", "Cu", "Cu", "Cu", "Cu", "Au", "Au", "Au", "Au", "Cu", "Cu", "Cu", "Cu", "Cu", "Cu", "Cu", "Cu", "Cu", "Cu", "Cu", "Cu", "Au", "Au", "Au", "Au", "Cu", "Cu", "Cu", "Cu", "Cu", "Cu", "Cu", "Cu", "Cu", "Cu", "Cu", "Cu", "Au", "Au", "Au", "Au", "Cu", "Cu", "Cu", "Cu", "Cu", "Cu", "Cu", "Cu", "Cu", "Cu", "Cu", "Cu", "Au", "Au", "Au", "Au"], "positions_angstrom": [[2.917, 0.357, 5.663], [2.917, 6.112, 5.663], [2.917, 11.867, 5.663], [5.43, 3.235, 5.663], [5.43, 8.99, 5.663], [5.43, 14.745, 5.663], [3.323, 2.582, 5.5], [3.323, 8.337, 5.5], [3.323, 14.093, 5.5], [5.023, 5.46, 5.5], [5.023, 11.215, 5.5], [5.023, 16.97, 5.5], [1.742, 4.65, 7.01], [1.742, 10.406, 7.01], [1.742, 16.161, 7.01], [1.04, 1.773, 7.01], [1.04, 7.528, 7.01], [1.04, 13.284, 7.01], [2.763, 2.894, 7.43], [2.763, 8.65, 7.43], [2.763, 14.405, 7.43], [0.019, 0.017, 7.43], [0.019, 5.772, 7.43], [0.019, 11.528, 7.43], [3.821, 1.076, 7.862], [3.821, 6.832, 7.862], [3.821, 12.587, 7.862], [4.525, 3.954, 7.862], [4.525, 9.709, 7.862], [4.525, 15.465, 7.862], [2.85, 5.451, 9.476], [2.85, 11.206, 9.476], [2.85, 16.962, 9.476], [5.496, 2.574, 9.476], [5.496, 8.329, 9.476], [5.496, 14.084, 9.476], [2.183, 3.121, 9.471], [2.183, 8.876, 9.471], [2.183, 14.632, 9.471], [0.599, 0.243, 9.471], [0.599, 5.999, 9.471], [0.599, 11.754, 9.471], [4.468, 4.028, 11.0], [4.468, 9.783, 11.0], [4.468, 15.539, 11.0], [3.879, 1.15, 11.0], [3.879, 6.906, 11.0], [3.879, 12.661, 11.0], [0.003, 17.264, 11.458], [0.003, 5.753, 11.458], [0.003, 11.509, 11.458], [2.779, 2.876, 11.458], [2.779, 8.631, 11.458], [2.779, 14.386, 11.458], [1.096, 1.729, 11.929], [1.096, 7.484, 11.929], [1.096, 13.24, 11.929], [1.687, 4.607, 11.929], [1.687, 10.362, 11.929], [1.687, 16.117, 11.929], [2.706, 0.306, 13.456], [2.688, 6.057, 13.476], [2.692, 11.816, 13.475], [0.084, 3.183, 13.473], [0.07, 8.938, 13.453], [0.087, 14.69, 13.475], [3.393, 2.643, 13.469], [3.38, 8.398, 13.473], [3.389, 14.152, 13.47], [4.951, 5.519, 13.469], [4.948, 11.275, 13.468], [4.96, 17.03, 13.471], [1.668, 4.604, 15.039], [1.653, 10.354, 14.996], [1.679, 16.111, 14.97], [1.119, 1.72, 14.993], [1.092, 7.478, 14.968], [1.103, 13.235, 15.038], [2.798, 2.886, 15.454], [2.76, 8.642, 15.45], [2.798, 14.42, 15.451], [5.574, 0.01, 15.449], [5.536, 5.787, 15.451], [5.536, 11.518, 15.454], [3.908, 1.162, 15.928], [3.847, 6.914, 15.927], [3.866, 12.672, 15.922], [4.468, 4.04, 15.927], [4.425, 9.796, 15.931], [4.485, 15.548, 15.927], [2.84, 5.469, 17.516], [2.848, 11.251, 17.492], [2.927, 17.03, 17.544], [5.478, 2.616, 17.5], [5.398, 8.4, 17.55], [5.488, 14.104, 17.516], [2.199, 3.037, 17.48], [2.11, 8.883, 17.486], [2.182, 14.703, 17.464], [0.65, 0.25, 17.486], [0.581, 6.074, 17.464], [0.564, 11.674, 17.483], [4.388, 4.168, 18.907], [4.268, 9.947, 18.94], [4.438, 15.67, 18.95], [4.048, 1.309, 18.939], [3.884, 7.038, 18.953], [3.933, 12.803, 18.901], [0.076, 17.248, 19.409], [0.022, 5.742, 19.384], [-0.03, 11.521, 19.429], [2.783, 2.885, 19.428], [2.679, 8.617, 19.409], [2.739, 14.377, 19.386], [1.149, 1.762, 19.924], [0.906, 7.627, 19.872], [1.042, 13.323, 19.638], [1.715, 4.685, 19.63], [1.59, 10.389, 19.931], [1.85, 16.259, 19.864], [8.222, 7.825, 22.24], [5.327, 20.814, 22.14], [8.134, 16.44, 21.778], [5.334, 12.15, 22.28], [6.95, 10.1, 21.898], [4.122, 22.958, 22.158], [6.847, 18.735, 21.895], [4.101, 14.318, 22.168], [5.665, 7.81, 21.769], [8.448, 20.787, 22.28], [5.558, 16.459, 22.239], [8.456, 12.178, 22.142], [4.135, 9.909, 22.012], [6.92, 22.831, 22.138], [4.096, 18.549, 22.011], [6.858, 14.198, 22.12], [5.641, 9.35, 24.077], [8.314, 22.349, 24.268], [5.522, 18.005, 24.197], [8.292, 13.685, 24.239], [4.107, 11.44, 24.291], [6.891, 7.173, 24.237], [4.105, 20.07, 24.291], [6.888, 15.804, 24.231], [8.259, 9.373, 24.196], [5.48, 22.315, 24.243], [8.139, 17.984, 24.073], [5.471, 13.718, 24.268], [6.914, 11.541, 24.198], [4.189, 7.272, 24.204], [6.864, 20.175, 24.197], [4.024, 15.905, 24.204], [8.278, 10.914, 26.343], [5.496, 23.864, 26.343], [8.278, 19.547, 26.343], [5.496, 15.23, 26.343], [4.105, 8.756, 26.343], [6.887, 21.705, 26.343], [4.105, 17.389, 26.343], [6.887, 13.072, 26.343], [5.496, 10.914, 26.343], [8.278, 23.864, 26.343], [5.496, 19.547, 26.343], [8.278, 15.23, 26.343], [6.887, 8.756, 26.343], [4.105, 21.705, 26.343], [6.887, 17.389, 26.343], [4.105, 13.072, 26.343], [8.278, 8.036, 28.488], [5.496, 20.986, 28.488], [8.278, 16.669, 28.488], [5.496, 12.353, 28.488], [6.887, 10.195, 28.488], [4.105, 23.144, 28.488], [6.887, 18.828, 28.488], [4.105, 14.511, 28.488], [5.496, 8.036, 28.488], [8.278, 20.986, 28.488], [5.496, 16.669, 28.488], [8.278, 12.353, 28.488], [4.105, 10.195, 28.488], [6.887, 23.144, 28.488], [4.105, 18.828, 28.488], [6.887, 14.511, 28.488]]}, "run_times": ["search of a film's placings with PET-MAD (184 atoms): 187 s on 16 vCPUs (AMD EPYC).", "r²SCAN+rVV10 relaxation of a slab, 5 runs (64 to 184 atoms): 97 to 1,085 s each on 16 vCPUs (AMD EPYC, Intel Xeon).", "r²SCAN+rVV10 levels of a slab (184 atoms): 413 s on 16 vCPUs (Intel Xeon)."]}